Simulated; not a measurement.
{"formula": "Mg8Rh2Cu", "space_group": "C2/m", "property": "electric field gradients and quadrupole couplings", "method": {"name": "r²SCAN", "program": "dft", "known_error": "In our tests on 74 crystals, 83 quadrupole couplings of various elements lay typically 10% from the measured ones, and within 25% four times in five, though small ones can be far off."}, "notes": ["The gradients are for atoms at rest. Vzz is the tensor's principal value of largest size. A coupling is the size of eQVzz/h, for the isotope's tabulated quadrupole moment Q (Stone, IAEA, INDC(NDS)-0833, 2021). A site's number counts its element's sites in the structure's order."], "caution": "Some of these results are doubtful; see the notes after them.", "values": {"sites": {"Mg1": {"Vzz_1e21_V_per_m2": 1.1, "asymmetry": 0.77, "isotope": "25Mg", "quadrupole_coupling_size_MHz": 5.28, "highest_NQR_line_MHz": 1.45}, "Mg2": {"Vzz_1e21_V_per_m2": -0.74, "asymmetry": 0.41, "isotope": "25Mg", "quadrupole_coupling_size_MHz": 3.54, "highest_NQR_line_MHz": 1.03}, "Mg3": {"Vzz_1e21_V_per_m2": -0.49, "asymmetry": 0.64, "isotope": "25Mg", "quadrupole_coupling_size_MHz": 2.36, "highest_NQR_line_MHz": 0.664}, "Mg4": {"Vzz_1e21_V_per_m2": -1.33, "asymmetry": 0.32, "isotope": "25Mg", "quadrupole_coupling_size_MHz": 6.4, "highest_NQR_line_MHz": 1.88}, "Rh": {"Vzz_1e21_V_per_m2": -0.87, "asymmetry": 0.85}, "Cu": {"Vzz_1e21_V_per_m2": -1.76, "asymmetry": 1.0, "isotope": "63Cu", "quadrupole_coupling_size_MHz": 9.35, "highest_NQR_line_MHz": 5.4}}}, "structure": {"cell": {"a": 14.217, "b": 4.447, "c": 6.724, "beta": 113.25}, "sites": [["Mg", "4i", 0.117, 0, 0.4493], ["Mg", "4i", 0.1741, 0, 0.9204], ["Mg", "4i", 0.3375, 0, 0.7753], ["Mg", "4i", 0.4642, 0, 0.2642], ["Rh", "4i", 0.2923, 0, 0.3469], ["Cu", "2a", 0, 0, 0]], "relaxed_in": "r²SCAN", "starting_structure": "a calculated one from the Alexandria database"}, "ground_state": {"method": "r²SCAN", "program": "dft", "energy_above_hull_meV_per_atom": 52, "magnetic_order": "none"}, "notes_on_the_results": {"notes": ["At Cu, a coarser mesh of k-points changes the gradient by 7%.", "By Löwdin's projections, Cu's d orbitals hold 9.86 electrons, and dxy + dx²−y² − (dxz + dyz)/2 − dz² is +0.01, with z along the axis of Vzz. These counts move charge from anions to cations, so they compare only between sites with like neighbours, and to about 0.03 electron. A positive imbalance makes Vzz more positive, but uneven p orbitals, which aren't counted, often outweigh it.", "At Mg1, Mg2, Mg3, Mg4 and Rh, a coarser mesh of k-points may change the gradient by up to a quarter, or by 0.04 × 10²¹ V/m² where it is small.", "Where the asymmetry is near 1, Vzz's sign and axis say little."]}, "run_times": {"this_property": ["r²SCAN single point with electric field gradients, 2 runs (11 atoms): 10 s (480 k-points) and 19 s (1,024 k-points) on 16 vCPUs (AMD EPYC).", "r²SCAN single point (11 atoms, 480 k-points): 16 s on 16 vCPUs (AMD EPYC).", "Together these used 12 vCPU-minutes."]}}